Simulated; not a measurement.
{"formula": "Sc3Cu4Sn4", "space_group": "Immm", "property": "orbital make-up of the electronic states", "method": {"name": "r²SCAN, with Löwdin's projections of the states", "program": "our DFT code", "known_error": "In our tests on 61 crystals, our DFT code and VASP agreed within 0.05 eV on a centre and 1 point on a share nine times in ten, but another choice of orbitals often changes a share by 10 to 60% of itself, and typically moves a centre by 0.1 eV, or by 0.3 for an early metal's d and 0.7 for a metal's p."}, "notes": ["Our DFT code projects the states on free atoms' orbitals, made orthogonal by Löwdin's method, and our own script averages over energy, so counts and shares are approximate.", "A shell's centre is the mean energy of the middle 80% of its filled states, over all its element's atoms, and its marks are the means around their 10% and 90% points. Its count includes its share of the bonds, so a formally empty shell has one too.", "Energies are from the Fermi level, and states are counted down to −12 eV, or −17 for Sc 3d, Sn 5s and Sn 5p. A shell may have gaps between its marks, so its centre is a mean and needn't be a level. Weight in a distant band can pull a mark far out, and the centre too.", "Densities of states are of both spins, and are converged to about 5%, except beside narrow peaks and in dips. Those at the Fermi level are averaged over about 0.1 eV, so beside a steep edge they take in its tail.", "The rest of the states lies in shells that aren't named, such as most elements' outer s, or in no orbital, as between the atoms. Most metals' empty p shells aren't projected on, so their neighbours' counts and shares take in part of that weight.", "The d shell of Sc is wide enough to take in part of the neighbours' states, so its weight in the filled states and at the Fermi level can be too high.", "These states are calculated without spin–orbit coupling, which would split Sn 5p.", "The remaining notes are on the crystal's structure and ground state.", "r²SCAN puts grey tin, the reference for Sn, about 0.1 eV per atom too far below white tin, the metal (against the real difference in Mehl et al., arXiv:2010.07168). So a metal's formation energy can be about 0.1 eV too high for each Sn atom, as our fit to measured intermetallics also finds, with a wide scatter. That changes its energy above the hull only where elemental Sn is a competing phase."], "values": {"filled_shells": {"Sc 3d": {"electrons_per_atom": 1.9, "centre_eV": -1.87, "lower_mark_eV": -5.8, "upper_mark_eV": -0.3}, "Cu 3d": {"electrons_per_atom": 9.7, "centre_eV": -3.45, "lower_mark_eV": -4.3, "upper_mark_eV": -2.5}, "Sn 5s": {"electrons_per_atom": 1.4, "centre_eV": -8.08, "lower_mark_eV": -9.8, "upper_mark_eV": -3.5}, "Sn 5p": {"electrons_per_atom": 3.4, "centre_eV": -3.04, "lower_mark_eV": -5.9, "upper_mark_eV": -0.9}}, "states_at_the_fermi_level_per_eV_per_atom": 0.21, "mean_states_per_eV_per_atom_in_ranges_from_the_fermi_level": {"−1.5 to 0 eV": 0.5, "−0.3 to 0 eV": 0.27, "0 to 0.3 eV": 0.21, "0 to 1.5 eV": 0.5}, "shares_at_the_fermi_level_percent": {"Sc 3d": 55, "Sn 5p": 26, "Cu 3d": 10, "Sn 5s": 2, "the rest": 8}, "states_at_the_fermi_level_per_eV_per_atom_of_its_element": {"Sc 3d": 0.42, "Cu 3d": 0.057, "Sn 5s": 0.01, "Sn 5p": 0.15}}, "structure": {"cell": {"a": 4.287, "b": 6.855, "c": 14.107}, "sites": [["Sc", "2a", 0, 0, 0], ["Sc", "4j", 0.5, 0, 0.3711], ["Cu", "8l", 0, 0.3079, 0.3257], ["Sn", "4h", 0, 0.205, 0.5], ["Sn", "4i", 0, 0, 0.2158]], "relaxed_in": "r²SCAN", "starting_structure": "a calculated one from the Open Quantum Materials Database"}, "ground_state": {"method": "r²SCAN", "program": "our DFT code", "energy_above_hull_meV_per_atom": 68, "magnetic_order": "none"}, "notes_on_the_results": {"notes": ["Within 1.5 eV of the Fermi level the density of states, per eV and atom and averaged over about 0.1 eV, is highest (0.88) at +1.35 eV. Within 1.5 eV of the Fermi level it is lowest (0.19) at +0.10 eV."]}, "run_times": {"this_property": ["Our DFT code, r²SCAN single point with density of states (11 atoms, 9×9×9 k-mesh, 16×16×16 k-mesh for the density of states): 53 s on 16 vCPUs (AMD EPYC)."]}}